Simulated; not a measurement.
{"formula": "Ti2V2Al3", "space_group": "Cmmm", "property": "orbital make-up of the electronic states", "method": {"name": "r²SCAN, with Löwdin's projections of the states", "program": "our DFT code", "known_error": "In our tests on 61 crystals, our DFT code and VASP agreed within 0.05 eV on a centre and 1 point on a share nine times in ten, but another choice of orbitals often changes a share by 10 to 60% of itself, and typically moves a centre by 0.1 eV, or by 0.3 for an early metal's d and 0.7 for a metal's p."}, "notes": ["Our DFT code projects the states on free atoms' orbitals, made orthogonal by Löwdin's method, and our own script averages over energy, so counts and shares are approximate.", "A shell's centre is the mean energy of the middle 80% of its filled states, over all its element's atoms, and its marks are the means around their 10% and 90% points. Its count includes its share of the bonds, so a formally empty shell has one too.", "Energies are from the Fermi level, and states are counted down to −17 eV. A shell may have gaps between its marks, so its centre is a mean and needn't be a level. Weight in a distant band can pull a mark far out, and the centre too.", "Densities of states are of both spins, and are converged to about 5%, except beside narrow peaks and in dips. Those at the Fermi level are averaged over about 0.1 eV, so beside a steep edge they take in its tail.", "The rest of the states lies in shells that aren't named, such as most elements' outer s, or in no orbital, as between the atoms. Most metals' empty p shells aren't projected on, so their neighbours' counts and shares take in part of that weight."], "structure": {"cell": {"a": 4.236, "b": 18.603, "c": 2.674}, "sites": [["Ti", "4i", 0, 0.0737, 0], ["V", "4i", 0, 0.2144, 0], ["Al", "2c", 0.5, 0, 0.5], ["Al", "4j", 0, 0.3459, 0.5]], "relaxed_in": "r²SCAN", "starting_structure": "a calculated one from the Alexandria database"}, "values": {"filled_shells": {"Ti 3d": {"electrons_per_atom": 3.0, "centre_eV": -1.41, "lower_mark_eV": -3.8, "upper_mark_eV": -0.2}, "V 3d": {"electrons_per_atom": 4.0, "centre_eV": -1.5, "lower_mark_eV": -3.5, "upper_mark_eV": -0.4}, "Al 3p": {"electrons_per_atom": 2.4, "centre_eV": -3.2, "lower_mark_eV": -6.6, "upper_mark_eV": -1.2}}, "states_at_the_fermi_level_per_eV_per_atom": 0.79, "mean_states_per_eV_per_atom_in_ranges_from_the_fermi_level": {"−1.5 to 0 eV": 0.89, "−0.3 to 0 eV": 0.72, "0 to 0.3 eV": 0.69, "0 to 1.5 eV": 0.82}, "shares_at_the_fermi_level_percent": {"Ti 3d": 45, "V 3d": 38, "Al 3p": 11, "the rest": 6}, "states_at_the_fermi_level_per_eV_per_atom_of_its_element": {"Ti 3d": 1.25, "V 3d": 1.06, "Al 3p": 0.19}}, "ground_state": {"method": "r²SCAN", "program": "our DFT code", "energy_above_hull_meV_per_atom": 62, "magnetic_order": "none"}, "notes_on_the_results": {"notes": ["Within 1.5 eV of the Fermi level the density of states, per eV and atom and averaged over about 0.1 eV, is highest (1.33) at +1.40 eV. Within 1.5 eV of the Fermi level it is lowest (0.42) at +0.60 eV."]}, "run_times": {"this_property": ["Our DFT code, r²SCAN single point with density of states (7 atoms, 1,053 k-points, 6,144-point k-mesh for the density of states): 23 s on 16 vCPUs (AMD EPYC)."]}}